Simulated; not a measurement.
{"formula": "Sr(OH)2", "space_group": "Pnma", "property": "surface energy and band edges", "of": {"face": "(1 0 0)", "termination": "H, with H at 0.61 Å and O at 0.77 Å beneath it as cut"}, "method": {"name": "r²SCAN on a slab, with HSE06 for the band edges that are marked so", "program": "our DFT code", "known_error": "In our tests on ten faces, ionisation energies were on average 0.4 eV off in HSE06 and 0.8 in r²SCAN, and up to 1.1 and 1.7 too low (MgO), and seven faces' affinities 0.3 and 0.4 eV off on average, and up to 0.9 and 1.2; the surface energy is untested."}, "notes": ["The band edges are the crystal's own, and leave out the face's states in the gap.", "The cut breaks 8.5 Sr–O (2.64 Å) bonds per nm², for the two new faces together.", "The slab is bare and stoichiometric. A learned potential (PET-OMat) chose its cut and starting positions, from which r²SCAN relaxed it, with its middle held. A reconstruction may have been missed.", "The remaining notes are on the crystal's structure and ground state.", "The gap in r²SCAN is typically 20 to 30% too narrow, by our tests."], "caution": "Some of these results are doubtful; see the notes after them.", "values": {"surface_energy_J_per_m2": 0.32, "ionisation_energy_eV": 5.19, "electron_affinity_eV": 0.41, "ionisation_energy_hse06_eV": 5.98, "electron_affinity_hse06_eV": 0.06, "gap_at_face_eV": 4.4, "empty_surface_states_below_conduction_bottom_eV": 0.38, "tensile_surface_stress_averaged_over_directions_N_per_m": -0.2, "outer_atoms_move_out_from_slab_middle_A": {"H": 0.0}}, "structure": {"cell": {"a": 9.833, "b": 3.915, "c": 6.041}, "sites": [["Sr", "4c", 0.1602, 0.25, 0.102], ["O", "4c", 0.3737, 0.25, 0.8706], ["O", "4c", 0.3939, 0.25, 0.3473], ["H", "4c", 0.4093, 0.25, 0.1885], ["H", "4c", 0.4717, 0.25, 0.8718]], "relaxed_in": "r²SCAN", "starting_structure": "a calculated one from the Materials Project", "slab": {"atoms": 60, "thickness_A": 29.5, "surface_cell": {"a": 3.92, "b": 6.04, "gamma": 90.0}}}, "ground_state": {"method": "r²SCAN", "program": "our DFT code", "energy_above_hull_meV_per_atom": 0, "magnetic_order": "none"}, "notes_on_the_results": {"notes": ["The lowest of the face's empty states lies only 0.79 eV under the vacuum level, and so may reach well outside the face.", "The remaining notes are on the crystal's structure and ground state.", "An estimate puts this formula's other structure higher. It rests on a stored DFT result in ABINIT's r²SCAN, shifted by a fit to the scale of our DFT code's r²SCAN. Only the shift depends on a structure that a learned potential relaxed."]}, "run_times": {"this_property": ["The learned potential PET-OMat, first guess at the structure, which DFT may not use (20 atoms): 10 s on 4 vCPUs (AMD EPYC).", "The learned potential PET-OMat, screening and relaxations of candidate slabs, 4 runs (at most 128 atoms): from 92 s (1 face) to 15 min (13 faces) on 16 vCPUs, summing to 26 min.", "Our DFT code, r²SCAN relaxation in a fixed cell, 6 runs (cell with vacuum): from 11 s (40 atoms, 15 k-points, 6 steps) to 35 s (60 atoms, 10 k-points, 6 steps) on 16 vCPUs (AMD EPYC), summing to 2.1 min.", "Our DFT code, r²SCAN single point, 7 runs (cell with vacuum): from 11 s (40 atoms, 24 k-points) to 25 s (80 atoms, 12 k-points) on 16 vCPUs, summing to 2.2 min.", "Our DFT code, r²SCAN single point, 5 runs: from 9 s (20 atoms, 72 k-points) to 30 s (40 atoms, 8 k-points, cell with vacuum) on 4 vCPUs (AMD EPYC), summing to 80 s.", "Our DFT code, r²SCAN single point with band energies, 3 runs (cell with vacuum): from 36 s (60 atoms, 24 k-points, bands at 26 k-points) to 56 s (60 atoms, 18 k-points, bands at 21 k-points) on 16 vCPUs (AMD EPYC), summing to 2.3 min.", "Our DFT code, r²SCAN single point with band energies, 2 runs (20 atoms, bands at 1 k-point): 8 s (30 k-points) and 8 s (54 k-points) on 4 vCPUs (AMD EPYC).", "Our DFT code, HSE06 single point with band energies (20 atoms, 30 k-points, bands at 2 k-points): 14 s on 16 vCPUs (AMD EPYC).", "Our DFT code, HSE06 single point, 3 runs (8 k-points, cell with vacuum): from 23 s (40 atoms) to 87 s (60 atoms) on 16 vCPUs (AMD EPYC), summing to 2.8 min.", "Together these used 9.7 vCPU-hours.", "These runs were for 3 cuts of its faces together."]}}